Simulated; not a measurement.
{"film": "amorphous In–Ga oxide (In:Ga = 2:1)", "defect": "one N in place of an O", "series": "N atoms in place of O in amorphous In–Ga oxide (In:Ga = 2:1), from site to site", "method": "Plane-wave PAW DFT in our DFT code, at the one k-point (¼, ¼, ¼) and at the film's own fixed lattice. r²SCAN found the structures, with the middle of a smooth cutoff at 330 eV in the searches and then at 540 eV. HSE06, DD-PBE0 and HISS are single points at those structures, at 510 eV. DD-PBE0 has 1/ε∞ = 0.259 of exact exchange, by the film's calculated ε∞, and HISS is a double range-separated hybrid. An even number of electrons was relaxed without spin, and then tested for a lower magnetic state in r²SCAN, but not in the hybrids. \"HSE06, relaxed\" is no single point, but has each structure converged again in HSE06. At each charge DFT relaxed starting structures about the site. Where a first round of those gave a form of the wanted sort, with an even number of electrons, a learned potential proposed more. The lowest form of that sort was taken, which needn't be the lowest in the cell. Where hops were searched, it then settled, step by step, into any lower minimum that it reaches with its charge kept, either over less than 0.2 eV or, if that minimum is no hop away, by a way no higher than its lowest hop. The film wasn't annealed about it. At −1 it's the ion N³⁻ at the chosen O's site, or within 2.5 Å of it. At 0 that N has one hole, and at +1 it's bonded to a neighbouring O, wherever the two then lie. A lone N with two holes, or one that is bonded to several O, wasn't searched. A single hole counts as trapped if two atoms have at least 0.45 of its spin in r²SCAN, by Hirshfeld's moments. r²SCAN tends to spread a hole, and to distort the film too little about it. It may find none where a hybrid would, and the hybrids' single points may bind one too weakly. That, or a missed form, would make the correlation energy U too low. A formation energy has the Fermi level at the same method's conduction edge, counts N from ½N₂ and O from ½O₂ at rest, and has Kumagai and Oba's correction for a charge's images. A level (q/q′) is the Fermi level at which those charges' lowest forms tie. Unless they say otherwise, levels are counted from the same method's conduction edge in the perfect cell, with its atoms at rest, so a positive one is in the band. The valence edge is that cell's highest filled level, and a level under it means that the holes would rather be in the band. Two charges' forms may lie at different places, and what is calculated from both then includes the energy of that move. The edges are from a 2×2×2 mesh through Γ. Electrons that spread over more than a quarter of the atoms are the band's, and give no value. Atoms' charges and spins, lengths and harmonic wavenumbers are r²SCAN's, the last with all but the defect's own atoms held. A free energy adds the ideal gases, those atoms' modes and an O₂'s spin states, less the chosen O's three modes for each O of the film that those atoms include or replace, and no other change in the film's vibrations or edges. To see whether the glass itself had relaxed, each of r²SCAN's forms was undone and relaxed, which can miss a gain. A form one hop away wasn't, and may include one. It's the end of a hop that was recorded, and others may end lower. In, Ga and Zn count as bonded to O, F or N within 2.65, 2.35 and 2.5 Å, and to Cl within 0.35 more. Two anions are bonded within 2.1 Å, or 2.3 with Cl. A metal's count of O leaves out an added O₂. Its bond to O is broken or made if it passes that length by 0.15 Å on both sides. Coordinates are in Å from the middle of the defect's anions, or from the O that has most of a lone hole, as are a form's distances to the chosen site and to other forms. The film's change leaves out any atom that is added or taken out, with its bonds.", "film's_making": "The film is modelled by 8 cubic, periodic and stoichiometric cells of 180 atoms, with no surface and no hydrogen of their own. A learned potential cooled each from a melt, at 10 K/ps from 1,900 to 700 K, at no pressure. r²SCAN relaxed the cells to zero pressure, though a cube keeps a shear stress of about 1 GPa, and aged them: it put a vacancy (neutral, and +2) or a proton at each O, or a hydride beside each metal atom, relaxed, undid that and relaxed again, and kept any form that was over 0.04 eV lower with no O–O or metal–metal bond. A wider search can still find lower ones. A sputtered or ALD film isn't made so, and its structure may differ.", "known_errors": "At 30 sites of ten such defects in three compositions, r²SCAN's search was repeated with up to twice the starts and other random shakes. Of their 55 forms, 51 kept their energy within 0.05 eV. The other four differed by 0.3 to 0.5 eV (20 to 35% of r²SCAN's mean gap), two each way, so a search can miss a lower form. In cells four times as large, relaxed again in r²SCAN at the lower cutoff and with no new search, 55 formation energies moved by 0.13 eV, and 39 levels by 0.12 (root mean squares; both about 9% of that gap). Those of charged added O, of two holes and of two trapped electrons moved by up to 0.5. At the same structures, 16 r²SCAN levels differed in VASP by 0.04 eV, and 47 formation energies by 0.08 (root mean squares; 3 and 6% of that gap). From each method's conduction edge, 27 two-electron levels of added O, and of N, F or Cl in an O's place, lay on average 0.60 eV higher in r²SCAN than in the RPA with G₀W₀'s edge, and 0.42 higher in HSE06 (20 and 14% of G₀W₀'s gap). DD-PBE0's and HISS's differed from the RPA's by 2 and 4% of it (root mean squares).", "lab_check": "No energy or level of this defect in an amorphous film was compared with a measurement, so those and their trends with composition are unchecked. In crystals, the enthalpies of making Zn₃N₂, GaN and InN from their metals' oxides and N₂, with O₂ given off, were compared with measured ones, at 298 K and with r²SCAN's harmonic modes. HSE06's were 8% too low (0.39 eV for each N; a root mean square), which misses our bar of 0.2 eV, DD-PBE0's 8%, r²SCAN's 6% and HISS's 3%. HSE06's changes between metals were off by 22% of the measured changes, within our bar of 50%. In crystalline ZnO, the (0/−1) level's depth under the conduction edge was compared with a measured optical threshold. HSE06's was 45% too shallow (0.95 eV), which misses our bar of 0.3 eV, r²SCAN's 72%, DD-PBE0's 30% and HISS's 27%, though a threshold can overstate a level's depth. There HSE06 puts most of the neutral form's hole on N, as is observed. The level's change between oxides is unchecked. HSE06's gap of amorphous InGaZnO₄ is 21% under measured ones, and DD-PBE0's and HISS's are 8 to 9% over.", "cell": {"atoms": "In48 Ga24 O108", "side_Å": 13.11, "film's_density_g/cm³": 6.44}, "site": "cell 8, site 99 (In2Ga2), an O that was chosen at random, apart from its cell's others", "that_O_in_the_perfect_film": {"its_metals_(and_how_many_O_each_has)": "Ga at 1.85 Å (4 O), In at 2.17 Å (6 O), In at 2.18 Å (6 O), Ga at 2.23 Å (5 O)", "Bader_charge_e": -1.32, "electron's_potential_energy_over_the_mean_at_O_eV": -0.34, "atoms_within_3.5_Å_of_it_xyz": "O 0.00 0.00 0.00; Ga 1.16 -1.01 1.02; In -0.78 1.78 0.97; In -0.94 -1.37 -1.41; Ga 0.88 1.23 -1.64; O -0.28 2.51 -0.90; O 0.50 -0.27 -2.67; O 0.06 -2.37 1.61; O 2.52 1.10 -0.84; O 1.22 2.23 1.67; O 2.73 -1.51 0.26; O -2.12 0.04 -2.30; O 1.35 -0.40 2.82; O 0.42 -3.00 -1.24; O -2.85 1.64 0.60; O -2.31 -2.50 -0.17"}, "cell's_gap_eV": {"r²SCAN": 1.36, "HSE06": 2.33, "DD-PBE0": 3.1, "HISS": 3.3, "HSE06, relaxed": 2.37}, "calculated_static_permittivity_in_the_correction": 14.8, "charges": [{"charge": "+1", "starting_structures": "33", "it_is": "N bonded to an O", "bonds": ["O–N at 1.515 Å"], "its_anions": [{"atom": "O", "its_metals_(and_how_many_O_each_has)": "In at 2.15 Å (5 O), In at 2.30 Å (6 O)", "Bader_charge_e": -0.86}, {"atom": "N", "its_metals_(and_how_many_O_each_has)": "Ga at 1.87 Å (3 O), In at 2.17 Å (5 O), In at 2.31 Å (5 O)", "Bader_charge_e": -0.92}], "from_the_chosen_site_Å": 1.7, "film's_change": {"furthest_move": "O by 1.01 Å", "move_over_0.5_Å": "7 O, 2 Ga and 1 In", "bonds_broken": "5 In–O and 2 Ga–O", "bonds_made": "5 In–O and 3 Ga–O"}, "atoms_within_3.5_Å_xyz": "O -0.10 -0.61 0.44; N 0.10 0.61 -0.44; Ga 1.96 0.71 -0.19; In -0.69 -0.05 -2.36; In 0.52 -0.62 2.50; In -0.33 -2.63 -0.62; O 1.93 0.93 1.72; O -2.09 -1.30 -1.25; In -0.45 2.82 -0.08; O 0.68 -1.69 -2.33; O 3.27 -0.41 -0.73; O -0.78 2.64 2.08", "its_own_atoms'_wavenumbers_cm⁻¹": [788, 686, 533, 449, 309, 183], "highest_filled_Kohn–Sham_level,_where_it's_over_the_valence_edge_and_lies_at_the_defect,_from_the_conduction_edge_eV": {"r²SCAN": -1.17, "HSE06": -2.12, "DD-PBE0": -2.89, "HISS": -3.05, "HSE06, relaxed": -2.05}, "formation_energy_eV": {"r²SCAN": 5.12, "HSE06": 5.19, "DD-PBE0": 5.55, "HISS": 5.84, "HSE06, relaxed": 5.21}, "of_which_the_images'_correction_in_r²SCAN_eV": 0.08, "to_add_for_a_free_energy_eV": {"against": "1 bar of N₂ and 0.2 bar of O₂"}}, {"charge": "0", "starting_structures": "8, of which 1 shared their charge with a band, or had no bond to hold it", "its_anions": [{"atom": "N", "its_metals_(and_how_many_O_each_has)": "Ga at 1.87 Å (3 O), In at 2.15 Å (5 O), In at 2.15 Å (5 O)", "Bader_charge_e": -1.16, "spin": 0.78}], "atoms_with_at_least_0.1_of_the_hole's_spin": [{"atom": "N", "its_metals_(and_how_many_O_each_has)": "Ga at 1.87 Å (3 O), In at 2.15 Å (5 O), In at 2.15 Å (5 O)", "Bader_charge_e": -1.16, "spin": 0.78, "is_the_defect's_own_atom": true}], "from_the_chosen_site_Å": 0.29, "film's_change": {"furthest_move": "Ga by 0.31 Å"}, "atoms_within_3.5_Å_xyz": "N 0.00 0.00 0.00; Ga 1.38 -0.91 0.88; In -0.81 -1.19 -1.59; In -0.63 1.92 0.74; O 0.26 -2.28 1.46; Ga 1.19 1.51 -2.07; O -0.08 2.57 -1.18; O 0.59 -0.04 -2.90; O 2.58 1.10 -0.96; O 1.53 -0.26 2.68; O 1.36 2.42 1.49; O 0.55 -2.85 -1.44; O -2.18 -2.38 -0.36; O -2.09 0.08 -2.55; O -2.73 1.82 0.39; O 2.96 -1.46 0.17; O -0.99 1.51 2.85", "formation_energy_eV": {"r²SCAN": 4.69, "HSE06": 4.72, "DD-PBE0": 4.72, "HISS": 4.75, "HSE06, relaxed": 4.71}}, {"charge": "−1", "starting_structures": "25", "it_is": "a nitride ion", "its_anions": [{"atom": "N", "its_metals_(and_how_many_O_each_has)": "Ga at 1.85 Å (3 O), Ga at 2.00 Å (4 O), In at 2.12 Å (5 O), In at 2.13 Å (5 O)", "Bader_charge_e": -1.62}], "from_the_chosen_site_Å": 0.06, "film's_change": {"furthest_move": "Ga by 0.18 Å"}, "atoms_within_3.5_Å_xyz": "N 0.00 0.00 0.00; Ga 1.14 -1.03 1.03; Ga 0.80 1.11 -1.46; In -0.78 1.69 1.01; In -0.93 -1.38 -1.32; O -0.33 2.54 -0.84; O 0.49 -0.31 -2.69; O 2.56 1.13 -0.86; O 0.13 -2.47 1.65; O 1.25 2.26 1.73; O 2.76 -1.56 0.33; O 1.35 -0.44 2.87; O -2.19 -0.10 -2.34; O 0.42 -3.06 -1.21; O -2.88 1.63 0.64; O -2.31 -2.59 -0.12", "its_own_atoms'_wavenumbers_cm⁻¹": [728, 637, 476], "highest_filled_Kohn–Sham_level,_where_it's_over_the_valence_edge_and_lies_at_the_defect,_from_the_conduction_edge_eV": {"r²SCAN": -0.97, "HSE06": -1.85, "DD-PBE0": -2.62, "HISS": -2.71, "HSE06, relaxed": -1.9}, "formation_energy_eV": {"r²SCAN": 4.16, "HSE06": 3.95, "DD-PBE0": 3.63, "HISS": 3.73, "HSE06, relaxed": 3.91}, "of_which_the_images'_correction_in_r²SCAN_eV": 0.1, "to_add_for_a_free_energy_eV": {"against": "1 bar of N₂ and 0.2 bar of O₂", "100 °C": -0.04}}], "between_the_charges'_forms_in_r²SCAN_Å": {"+1 and 0": 1.4, "+1 and −1": 1.8, "0 and −1": 0.3}, "levels_from_the_conduction_edge_eV": {"(+1/−1)": {"r²SCAN": -0.48, "HSE06": -0.62, "DD-PBE0": -0.96, "HISS": -1.06, "HSE06, relaxed": -0.65}, "(+1/0)": {"r²SCAN": -0.42, "HSE06": -0.47, "DD-PBE0": -0.83, "HISS": -1.09, "HSE06, relaxed": -0.5}, "(0/−1)": {"r²SCAN": -0.54, "HSE06": -0.77, "DD-PBE0": -1.09, "HISS": -1.02, "HSE06, relaxed": -0.81}}, "those_levels_over_the_valence_edge_eV": {"(+1/−1)": {"r²SCAN": 0.88, "HSE06": 1.71, "DD-PBE0": 2.14, "HISS": 2.24, "HSE06, relaxed": 1.71}, "(+1/0)": {"r²SCAN": 0.93, "HSE06": 1.85, "DD-PBE0": 2.28, "HISS": 2.2, "HSE06, relaxed": 1.87}, "(0/−1)": {"r²SCAN": 0.82, "HSE06": 1.56, "DD-PBE0": 2.01, "HISS": 2.28, "HSE06, relaxed": 1.56}}, "correlation_energy_U,_the_second_electron's_level_less_the_first's_eV": {"r²SCAN": -0.11, "HSE06": -0.3, "DD-PBE0": -0.26, "HISS": 0.08, "HSE06, relaxed": -0.31}, "stablest_of_these_charges_at_the_conduction_edge,_before_any_hop": {"r²SCAN": "−1", "HSE06": "−1", "DD-PBE0": "−1", "HISS": "−1", "HSE06, relaxed": "−1"}, "those_methods_agree_on_it": true, "formation_energy_of_this_site's_bare_vacancy,_before_any_settling_elsewhere,_by_charge_eV": {"+2": {"r²SCAN": 2.88, "HSE06": 3.04, "DD-PBE0": 3.74, "HISS": 4.21, "HSE06, relaxed": 3.1}, "0": {"r²SCAN": 3.94, "HSE06": 3.71, "DD-PBE0": 3.74, "HISS": 4.12, "HSE06, relaxed": 3.7}}, "energy_of_filling_it_from_½N₂,_with_electrons_at_the_conduction_edge_eV": {"from charge 0 to −1": {"r²SCAN": 0.22, "HSE06": 0.23, "DD-PBE0": -0.12, "HISS": -0.39, "HSE06, relaxed": 0.2}, "from charge +2 to −1": {"r²SCAN": 1.27, "HSE06": 0.91, "DD-PBE0": -0.11, "HISS": -0.48, "HSE06, relaxed": 0.81}}, "note_on_the_runs": "A run of rough relaxations has up to four, with the time of all and the steps of the longest.", "run_times": ["rough r²SCAN relaxations of a search, in our DFT code, 33 runs (180 atoms): 70 to 1,781 s each on 4 vCPUs (AMD EPYC, Intel Xeon).", "relaxations with a learned potential, and not DFT, 2 runs (180 atoms): 7 s each on one shared H100.", "r²SCAN relaxation and single point, in our DFT code, 4 runs (180 atoms): 176 to 377 s each on 8 vCPUs (AMD EPYC).", "single points in HSE06, DD-PBE0, HISS, with the search for lower states, in our DFT code, 3 runs (180 atoms): 40 to 94 s each on one H100.", "HSE06 relaxation and single point, in our DFT code, 3 runs (180 atoms): 23 to 46 s each on one H100.", "r²SCAN force constants by finite differences, in our DFT code, 3 runs (180 atoms): 180 to 1,991 s each on 8 vCPUs (AMD EPYC, Intel Xeon).", "the molecule N₂ in each method, with its modes, in our DFT code (2 atoms): 376 s on 8 vCPUs (Intel Xeon).", "the molecule O₂ in each method, in our DFT code (2 atoms): 82 s on one H200.", "rough r²SCAN relaxations of a search, in our DFT code (180 atoms): 48 s on 8 vCPUs (AMD EPYC).", "single points in HSE06, DD-PBE0, HISS, with the search for lower states, in our DFT code (180 atoms): 38 s on one H200.", "HSE06 relaxation and single point, in our DFT code (180 atoms): 20 s on one H200.", "single points in r²SCAN, HSE06, DD-PBE0, HISS, with the search for lower states, in our DFT code (180 atoms): 149 s on one H200.", "single points in HSE06, with the search for lower states, in our DFT code (180 atoms): 36 s on one H200."]}